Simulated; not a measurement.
{"formula": "NiGaGe", "space_group": "F-43m", "property": "surface energy and work function", "of": {"face": "(1 0 0)", "terminations": ["Ni, with GaGe at 1.41 Å beneath it as cut", "GaGe, with Ni at 1.41 Å beneath it as cut"]}, "method": {"name": "r²SCAN on a slab", "program": "dft", "known_error": "In our r²SCAN tests, work functions were 0.2 eV too low on average and up to 0.7 (37 faces of 16 crystals), and five elements' mean surface energies within 21% of measurement; compounds' are untested."}, "notes": ["The slab has no spin, so any moment that Ni would take up at the face is left out.", "The surface stress is rough: in our test on one face of a metal, it went from 0.8 to 1.9 N/m with the mesh and the thickness.", "The cut breaks 12.6 Ga–Ge (2.81 Å), 12.6 Ni–Ga (2.44 Å) and 12.6 Ni–Ge (2.44 Å) bonds per nm², for the two new faces together.", "The slab's two sides differ, so its energy and stress are their means, and any pair of numbers is in the order of the terminations.", "The slab is bare and stoichiometric. A learned potential (PET-OMat) chose its cut and starting positions, from which r²SCAN relaxed it, with its middle held. A reconstruction may have been missed, and no other thickness was tried."], "structure": {"cell": {"a": 5.624}, "sites": [["Ni", "4a", 0, 0, 0], ["Ga", "4c", 0.25, 0.25, 0.25], ["Ge", "4d", 0.75, 0.75, 0.75]], "relaxed_in": "r²SCAN", "starting_structure": "a calculated one from the Open Quantum Materials Database", "slab": {"atoms": 18, "thickness_A": 16.9, "surface_cell": {"a": 3.98, "b": 3.98, "gamma": 90.0}}}, "values": {"mean_surface_energy_J_per_m2": 1.57, "work_function_eV": [4.11, 4.58], "mean_tensile_surface_stress_averaged_over_directions_N_per_m": 0.3, "outer_atoms_move_out_from_slab_middle_A": [{"Ni": -0.22}, {"Ga": -0.03, "Ge": 0.05}]}, "ground_state": {"method": "r²SCAN", "program": "dft", "energy_above_hull_meV_per_atom": 30, "magnetic_order": "none"}, "notes_on_the_results": {"notes": ["Another cut of this face gives 1.49 J/m²."]}, "run_times": {"this_property": ["The learned potential PET-OMat, first guess at the structure, which DFT may not use (3 atoms): 7 s on 4 vCPUs (Intel Xeon).", "The learned potential PET-OMat, screening and relaxations of candidate slabs, 3 runs (at most 112 atoms): from 25 s (1 face) to 1.8 min (7 faces) on 16 vCPUs (AMD EPYC), summing to 2.7 min.", "r²SCAN relaxation in a fixed cell, 3 runs (cell with vacuum): from 61 s (15 atoms, 100 k-points, 5 steps) to 86 s (36 atoms, 49 k-points, 4 steps) on 4 vCPUs, summing to 3.7 min.", "r²SCAN relaxation in a fixed cell, 2 runs (cell with vacuum, 4 steps): 44 s (18 atoms, 100 k-points) and 92 s (48 atoms, 40 k-points) on 16 vCPUs (Intel Xeon).", "r²SCAN single point, 7 runs: from 18 s (3 atoms, 3,920 k-points) to 2.2 min (36 atoms, 100 k-points, cell with vacuum) on 4 vCPUs, summing to 8.5 min.", "r²SCAN single point, 3 runs: from 37 s (6 atoms, 2,310 k-points) to 3.0 min (48 atoms, 70 k-points, cell with vacuum) on 16 vCPUs (Intel Xeon), summing to 4.2 min.", "Together these used 3.3 vCPU-hours.", "These runs were for 5 cuts of its faces together."]}}